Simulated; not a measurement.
{"series": "C2H2* → CHC* + H* on NiAl(110)", "what_changes": "the layer that covers the face", "about": "These values are gathered from the members' own records, and the series may have further members that aren't given here. A pair of members is compared in the methods that have both. The methods disagree on it if two put it in opposite orders, each by more than any stated margin, and it's otherwise too close to tell if one is within that margin. Signs are counted likewise. A percentage is null where the mean size is within the margin. Agreement between methods doesn't show that they're right.", "quantities": [{"quantity": "the top above the free molecule, in eV", "methods_and_checks": ["Plane-wave PAW DFT. rev-vdW-DF2 made the structures and vibrations, from starts that learned potentials proposed, and r²SCAN+rVV10, optB88-vdW and RPBE are single points on those structures. optB88-vdW is close kin to rev-vdW-DF2, so their agreement shows little. RPBE has no dispersion, so it binds large fragments too weakly, to the slab and to each other. A star marks what is adsorbed. Energies are electronic, with no zero-point energy unless they say so. PET-MAD ran with D3 dispersion. A covered cell keeps its whole layer, and no barrier to getting through that is counted. Against 15 barriers of small molecules on Ru, Rh, Ir and NiAl, derived from measurements (three are those of functionals that match molecular beams, one of them RPBE), the mean absolute error was 0.41 eV (46% of the mean size) in rev-vdW-DF2, 0.50 (55%) in r²SCAN+rVV10, 0.35 (39%) in optB88-vdW and 0.16 (18%) in RPBE. On average rev-vdW-DF2 put the 7 from the gas 0.56 eV (77%) too low, the 5 splittings on the surface 0.29 eV (31%) too low and the 3 recombinations 0.28 eV (22%) too high. In rev-vdW-DF2, 29 differences between them of over 0.2 eV (0.87 on average) were 58% off, and 86% had the right sign. So rev-vdW-DF2 missed our pass mark (0.2 eV and 25%, with differences under 50% off and 85% right in sign). RPBE met it. Trends between faces are barely tested. No measured case had a halogen, a precursor or a large ligand, or was on Mo or a silicide. That check is of clean faces. Among spectators only two values were checked, water's binding among O on Ru and CO's barrier to burning among O on Rh (with 0.44 of a layer, against the measured 0.5), and the mean absolute error was 0.18 eV (20% of the mean size) in rev-vdW-DF2, 0.33 (37%) in r²SCAN+rVV10, 0.18 (21%) in optB88-vdW and 0.27 (30%) in RPBE. These are too few for a pass."], "members": [{"member": "none", "rev-vdW-DF2": -0.72, "r²SCAN+rVV10": -0.96, "optB88-vdW": -0.6, "RPBE": 0.09}, {"member": "I*, 3 in the cell, or 3.2 a nm²", "note": "Its own record lists doubts.", "rev-vdW-DF2": -0.74, "r²SCAN+rVV10": -0.99, "optB88-vdW": -0.63, "RPBE": 0.12}, {"member": "Al*, 12 in the cell, or 12.8 a nm²", "note": "Its own record lists doubts.", "rev-vdW-DF2": -0.48, "r²SCAN+rVV10": -0.56, "optB88-vdW": -0.46, "RPBE": 0.21}], "agreement": {"margin": 0.05, "all methods but RPBE": {"on_each_member's_sign": {"agree": 3, "disagree": 0}, "on_each_pair's_order": {"agree": 2, "disagree": 0, "too_close_to_tell": 1}}, "all methods": {"on_each_member's_sign": {"agree": 0, "disagree": 3}, "on_each_pair's_order": {"agree": 2, "disagree": 0, "too_close_to_tell": 1}}, "r²SCAN+rVV10 against rev-vdW-DF2": {"on_each_member's_sign": {"agree": 3, "disagree": 0}, "on_each_pair's_order": {"agree": 2, "disagree": 0, "too_close_to_tell": 1}, "mean_difference": -0.19, "mean_absolute_difference_as_percent_of_the_mean_size": 29.4, "mean_absolute_difference_in_changes_between_members_as_percent_of_their_mean_size": 65.4}, "optB88-vdW against rev-vdW-DF2": {"on_each_member's_sign": {"agree": 3, "disagree": 0}, "on_each_pair's_order": {"agree": 2, "disagree": 0, "too_close_to_tell": 1}, "mean_difference": 0.0833, "mean_absolute_difference_as_percent_of_the_mean_size": 12.9, "mean_absolute_difference_in_changes_between_members_as_percent_of_their_mean_size": 38.5}, "RPBE against rev-vdW-DF2": {"on_each_member's_sign": {"agree": 0, "disagree": 3}, "on_each_pair's_order": {"agree": 2, "disagree": 0, "too_close_to_tell": 1}, "mean_difference": 0.787, "mean_absolute_difference_as_percent_of_the_mean_size": 121.6, "mean_absolute_difference_in_changes_between_members_as_percent_of_their_mean_size": 65.4}}}]}